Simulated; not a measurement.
{"material": "Pnma Ni₂Si(001) on P6/mmm TiB₂(10-12)", "family": "joints between two conductors", "design": {"substrate": "TiB2", "film": "Ni2Si", "fit": 1}, "method": "One abrupt interface between two stoichiometric slabs in vacuum, at 0 K, with the film strained to the substrate. Indices are on the axes of each space group's standard setting. Each crystal was relaxed beforehand in r²SCAN+rVV10 in VASP. The learned potential PET-MAD ranked its faces and endings, and with D3 chose the arrangement, and but for magnetic metals and some other magnets set the film's thinning and inner displacements and each slab's far face, which DFT holds as they are. r²SCAN+rVV10 in our DFT code (PAW, 480 eV, dipole correction) relaxed up to 6 Å on each side of the interface, and the same atoms of each slab alone, for up to three pairs of endings. The values are those of the pair with the highest work of separation less the cost of its two cuts, which is the potential's less what the bare slabs gain in DFT.", "check_against_measurements": {"summary": "The works were compared with published values for 30 pairs. The 6 pairs of solid elements, whose values rest on estimated surface energies, were 0.27 J/m² off (root mean square), but the 24 of a metal on a carbide, nitride or boride, mostly measured as liquid drops and then raised by 28% (the median by which the solid metals' calculated surface energies exceed their liquids' measured surface tensions), were 1.3 J/m² too high on average, and their differences hardly beat predicting none (1.15 against 1.26 J/m²). The work functions of 41 faces, nearly all of elements, were 0.31 eV off, and 0.11 eV too low on average. Works between other compounds, and the distance, are unchecked. About a fifth of the library was added after this comparison: most of its magnets, ordered alloys and semimetals, every crystal of over 24 atoms, and those with Pr, Nd or a noble gas.", "properties": {"work of separation": {"bar": "missed, with an error in a change of 1.18 J/m², against a bar of 0.45 and 1.44 for predicting no change", "least_change_taken_as_resolved": "1.45 J/m²"}, "contact potential": {"bar": "missed, with an error in a change of 0.41 eV, against a bar of 0.30 and 0.82 for predicting no change", "least_change_taken_as_resolved": "0.45 eV"}}}, "warnings": ["Nothing tests how far the two crystals would react in time, or whether this interface could be grown. Other faces, endings or oxygen contents can give very different values."], "caution": "Some of these results are doubtful; see the notes after them.", "substrate": {"formula": "TiB2", "space_group": "P6/mmm", "lattice_lengths_A": [3.026, 3.026, 3.219], "face": "(10-12)", "cells_in_the_ending": 1, "outer_planes_before_relaxing": "Ti, B at 0.5 Å, B at 0.9 Å, Ti at 1.4 Å", "on_the_relaxed_bare_face": "each element's outermost atom lies at a depth of 0.0 Å for Ti and 0.4 Å for B", "bare_work_function_eV": 3.45}, "film": {"formula": "Ni2Si", "space_group": "Pnma", "lattice_lengths_A": [4.913, 3.698, 6.996], "face": "(001)", "cells_in_the_ending": 1, "outer_planes_before_relaxing": "Ni, Si at 0.6 Å, Ni at 1.0 Å, Ni at 1.9 Å", "on_the_relaxed_bare_face": "each element's outermost atom lies at a depth of 0.0 Å for Ni and 0.5 Å for Si", "note": "The lattice lengths are the unstrained crystal's, and the bare levels the strained film's.", "bare_work_function_eV": 4.79}, "fit": "3 cells of Ni₂Si(001) on 3 of TiB₂(10-12), with [1-10] along [10-1-1], in 55.8 Å² and 144 atoms; the film is strained by +4.5% and −1.9% in the plane and −0.7% along its normal", "values": {"work_of_separation_J_per_m2": 4.41, "shortest_distance_across_A": 2.01, "contact_potential_eV": 1.34}, "standard_errors": {"work_of_separation_J_per_m2": 0.05, "contact_potential_eV": 0.13, "shortest_distance_across_A": 0.01}, "definitions": {"work_of_separation_J_per_m2": "The energy to part the interface into two relaxed slabs, with the film still strained.", "shortest_distance_across_A": "The shortest distance between an atom of the substrate and one of the film.", "contact_potential_eV": "The film's work function less the substrate's, on the bare faces that join.", "standard_errors": "Rough allowances for tied endings, a field in a slab, charge in r²SCAN's bands or a semimetal's gap on the k-mesh. They aren't statistical, and leave out the method's own error."}, "search": ["the learned potential PET-MAD, with D3's dispersion, relaxed 96 placings of 6 pairs of endings, and has a work of separation of 4.82 J/m² for this one", "TiB₂ ends, before relaxing and in one cell of its face, in Ti, B at 0.5 Å, B at 0.9 Å, Ti at 1.4 Å", "Ni₂Si ends, before relaxing and in one cell of its face, in Ni, Si at 0.6 Å, Ni at 1.0 Å, Ni at 1.9 Å"], "other_endings": ["in the same DFT with Ni₂Si ending in Ni, Si at 0.4 Å, Ni at 1.0 Å, Ni at 1.6 Å, which ranks 0.02 J/m² behind: contact potential +1.07 eV and work of separation 4.50 J/m², with a bare work function of 4.52 eV for Ni₂Si and Ni–B nearest across (its joined cell's furthest atom, of Ni, moved 2.03 Å; less sure, for a rearranged joined cell)", "in the same DFT with Ni₂Si ending in Si, Ni at 0.4 Å, Ni at 1.2 Å, Si at 1.6 Å, which ranks 0.37 J/m² behind: contact potential +1.43 eV and work of separation 4.17 J/m², with a bare work function of 4.88 eV for Ni₂Si and Si–B nearest across (its joined cell's furthest atom, of Ni, moved 1.99 Å; less sure, for a rearranged joined cell)", "another pair of endings ties with the first, in this ranking or in the potential's alone, so its values could have come first"], "bonding": "shortest distance across 2.01 Å (Ni–B, the film's atom first); contacts within 1.17 times their covalent radii and 0.7 Å of both atoms' shortest: Ni–B 9.0 per nm² at 2.01–2.18 Å, Si–B 7.2 per nm² at 2.12–2.22 Å, Ni–Ti 19.7 per nm² at 2.39–3.00 Å, Si–Ti 9.0 per nm² at 2.57–2.97 Å", "structure": {"cell_A": [[0.0, 6.151, 0.0], [-9.079, 0.0, 0.0], [0.0, 0.0, 38.4]], "symbols": "B B Ti B B Ti B B Ti B B Ti B B Ti B B Ti B B Ti B B Ti B B Ti B B Ti B B Ti B B Ti B B Ti B B Ti B B Ti B B Ti B B Ti B B Ti B B Ti B B Ti B B Ti B B Ti B B Ti B B Ti Ni Si Ni Ni Si Ni Ni Si Ni Ni Si Ni Ni Si Ni Ni Si Ni Ni Si Ni Ni Si Ni Ni Si Ni Ni Si Ni Ni Si Ni Ni Si Ni Ni Si Ni Ni Si Ni Ni Si Ni Ni Si Ni Ni Si Ni Ni Si Ni Ni Si Ni Ni Si Ni Ni Si Ni Ni Si Ni Ni Si Ni Ni Si Ni", "substrate_atoms": 72, "positions_from_the_learned_potential_A": [[-3.03, 4.3, 7.13], [-4.54, 5.07, 7.41], [-4.54, 2.87, 7.83], [-4.54, 0.48, 8.24], [-6.05, 1.22, 8.67], [-6.05, 5.09, 9.23], [-3.03, 2.71, 9.66], [-4.54, 3.47, 10.11], [-4.54, 1.14, 10.56], [-4.54, 4.96, 11.03], [-6.05, 5.71, 11.48], [-6.05, 3.37, 11.93], [-3.03, 1.04, 12.39], [-4.54, 1.78, 12.85], [-4.54, 5.6, 13.31], [-4.54, 3.27, 13.76], [-6.05, 4.01, 14.22], [-6.04, 1.68, 14.68], [-3.03, 5.5, 15.14], [-4.54, 0.07, 15.62], [-4.53, 3.9, 16.02], [-4.53, 1.57, 16.47], [-6.05, 2.33, 16.98], [-6.12, 6.14, 17.39], [-9.08, 4.3, 7.13], [-1.51, 5.07, 7.41], [-1.51, 2.87, 7.83], [-1.51, 0.48, 8.24], [-3.03, 1.22, 8.67], [-3.03, 5.09, 9.23], [-0.0, 2.71, 9.66], [-1.51, 3.47, 10.11], [-1.51, 1.14, 10.56], [-1.51, 4.96, 11.03], [-3.03, 5.71, 11.48], [-3.03, 3.37, 11.93], [-9.08, 1.04, 12.38], [-1.52, 1.78, 12.84], [-1.52, 5.6, 13.3], [-1.52, 3.28, 13.75], [-3.03, 4.02, 14.21], [-3.04, 1.69, 14.66], [-0.0, 5.49, 15.12], [-1.52, 0.1, 15.55], [-1.52, 3.93, 16.04], [-1.52, 1.63, 16.41], [-3.05, 2.35, 16.89], [-2.94, 0.08, 17.41], [-6.05, 4.3, 7.13], [-7.57, 5.07, 7.41], [-7.57, 2.87, 7.83], [-7.57, 0.48, 8.24], [-0.0, 1.22, 8.67], [-0.0, 5.09, 9.23], [-6.05, 2.71, 9.66], [-7.57, 3.47, 10.11], [-7.57, 1.14, 10.56], [-7.57, 4.96, 11.03], [-0.0, 5.71, 11.48], [-9.08, 3.37, 11.93], [-6.05, 1.04, 12.39], [-7.56, 1.78, 12.84], [-7.56, 5.6, 13.3], [-7.56, 3.28, 13.76], [-9.08, 4.02, 14.19], [-0.0, 1.69, 14.63], [-6.05, 5.49, 15.13], [-7.56, 0.09, 15.55], [-7.56, 3.93, 16.06], [-7.57, 1.61, 16.42], [-0.0, 2.38, 16.75], [-0.01, 0.13, 17.27], [-5.76, 4.81, 31.27], [-0.51, 0.72, 30.9], [-8.2, 5.03, 30.51], [-7.66, 1.19, 29.7], [-6.34, 5.57, 29.27], [-1.01, 1.39, 28.64], [-8.58, 5.5, 28.02], [-7.83, 1.45, 27.44], [-6.18, 5.31, 27.04], [-0.6, 0.92, 26.2], [-8.04, 4.78, 25.83], [-7.29, 0.73, 25.23], [-5.77, 4.84, 24.55], [-0.47, 0.68, 23.95], [-8.19, 5.03, 23.6], [-7.73, 1.26, 22.7], [-6.38, 5.58, 22.4], [-1.06, 1.41, 21.84], [-8.68, 5.37, 21.15], [-7.54, 1.22, 20.4], [-6.38, 5.38, 20.2], [-0.52, 0.77, 19.52], [-7.96, 4.54, 18.89], [-7.73, 2.2, 18.35], [-8.78, 2.76, 31.27], [-3.53, 4.82, 30.9], [-2.15, 2.98, 30.51], [-1.61, 5.29, 29.7], [-0.29, 3.52, 29.27], [-4.04, 5.49, 28.64], [-2.52, 3.45, 28.02], [-1.77, 5.55, 27.44], [-0.13, 3.26, 27.04], [-3.63, 5.02, 26.2], [-1.99, 2.73, 25.83], [-1.24, 4.84, 25.23], [-8.8, 2.79, 24.55], [-3.5, 4.78, 23.95], [-2.15, 2.97, 23.59], [-1.67, 5.34, 22.74], [-0.26, 3.5, 22.41], [-4.13, 5.49, 21.87], [-2.39, 3.61, 21.1], [-2.15, 5.77, 20.53], [-9.04, 3.02, 20.25], [-4.26, 5.76, 19.38], [-1.35, 2.48, 18.41], [-1.17, 4.69, 18.83], [-2.73, 0.71, 31.27], [-6.56, 2.77, 30.9], [-5.17, 0.93, 30.51], [-4.64, 3.24, 29.7], [-3.32, 1.47, 29.27], [-7.06, 3.44, 28.64], [-5.55, 1.4, 28.02], [-4.8, 3.5, 27.44], [-3.15, 1.21, 27.04], [-6.66, 2.97, 26.2], [-5.01, 0.68, 25.83], [-4.26, 2.78, 25.23], [-2.75, 0.74, 24.55], [-6.53, 2.73, 23.95], [-5.15, 0.94, 23.58], [-4.65, 3.24, 22.71], [-3.28, 1.45, 22.29], [-6.97, 3.4, 21.69], [-5.35, 1.43, 21.04], [-4.71, 3.65, 20.44], [-2.94, 1.62, 19.94], [-5.81, 3.84, 18.37], [-4.82, 1.77, 18.71], [-3.31, 3.67, 18.45]], "relaxed_positions_A": [[-3.03, 4.3, 7.13], [-4.54, 5.07, 7.41], [-4.54, 2.87, 7.83], [-4.54, 0.48, 8.24], [-6.05, 1.22, 8.67], [-6.05, 5.09, 9.23], [-3.03, 2.71, 9.66], [-4.54, 3.47, 10.11], [-4.54, 1.14, 10.56], [-4.54, 4.96, 11.03], [-6.05, 5.71, 11.48], [-6.05, 3.37, 11.93], [-3.03, 1.04, 12.4], [-4.54, 1.79, 12.85], [-4.54, 5.61, 13.32], [-4.54, 3.28, 13.77], [-6.06, 4.02, 14.24], [-6.05, 1.69, 14.71], [-3.03, 5.5, 15.16], [-4.54, 0.08, 15.63], [-4.54, 3.91, 16.04], [-4.54, 1.58, 16.49], [-6.05, 2.34, 17.02], [-6.09, 6.16, 17.41], [-9.08, 4.3, 7.13], [-1.51, 5.07, 7.41], [-1.51, 2.87, 7.83], [-1.51, 0.48, 8.24], [-3.03, 1.22, 8.67], [-3.03, 5.09, 9.23], [-0.0, 2.71, 9.66], [-1.51, 3.47, 10.11], [-1.51, 1.14, 10.56], [-1.51, 4.96, 11.03], [-3.03, 5.71, 11.48], [-3.03, 3.37, 11.93], [-9.08, 1.04, 12.39], [-1.52, 1.79, 12.85], [-1.52, 5.61, 13.3], [-1.51, 3.28, 13.77], [-3.03, 4.02, 14.22], [-3.04, 1.69, 14.67], [-0.0, 5.5, 15.14], [-1.52, 0.1, 15.58], [-1.53, 3.94, 16.05], [-1.53, 1.63, 16.43], [-3.05, 2.35, 16.92], [-2.95, 0.07, 17.41], [-6.05, 4.3, 7.13], [-7.57, 5.07, 7.41], [-7.57, 2.87, 7.83], [-7.57, 0.48, 8.24], [-0.0, 1.22, 8.67], [-0.0, 5.09, 9.23], [-6.05, 2.71, 9.66], [-7.57, 3.47, 10.11], [-7.57, 1.14, 10.56], [-7.57, 4.96, 11.03], [-0.0, 5.71, 11.48], [-9.08, 3.37, 11.93], [-6.05, 1.04, 12.4], [-7.56, 1.79, 12.85], [-7.56, 5.61, 13.31], [-7.57, 3.28, 13.77], [-9.08, 4.03, 14.21], [0.0, 1.7, 14.65], [-6.05, 5.5, 15.16], [-7.56, 0.1, 15.59], [-7.57, 3.94, 16.08], [-7.57, 1.61, 16.46], [-0.02, 2.39, 16.78], [-0.03, 0.14, 17.3], [-5.73, 4.79, 31.34], [-0.48, 0.7, 30.97], [-8.17, 5.01, 30.58], [-7.64, 1.17, 29.77], [-6.32, 5.55, 29.34], [-0.98, 1.37, 28.71], [-8.55, 5.48, 28.09], [-7.8, 1.43, 27.5], [-6.15, 5.3, 27.11], [-0.58, 0.9, 26.27], [-8.01, 4.76, 25.89], [-7.26, 0.72, 25.29], [-5.75, 4.82, 24.62], [-0.45, 0.66, 24.02], [-8.15, 5.01, 23.65], [-7.71, 1.25, 22.75], [-6.34, 5.57, 22.44], [-1.02, 1.4, 21.92], [-8.66, 5.38, 21.19], [-7.53, 1.27, 20.45], [-6.36, 5.4, 20.23], [-0.49, 0.75, 19.56], [-7.95, 4.54, 18.96], [-7.76, 2.2, 18.38], [-8.76, 2.74, 31.34], [-3.51, 4.8, 30.97], [-2.12, 2.96, 30.58], [-1.59, 5.27, 29.77], [-0.27, 3.5, 29.34], [-4.01, 5.47, 28.71], [-2.5, 3.43, 28.09], [-1.75, 5.53, 27.5], [-0.1, 3.25, 27.11], [-3.61, 5.0, 26.27], [-1.96, 2.71, 25.89], [-1.21, 4.82, 25.29], [-8.77, 2.77, 24.62], [-3.47, 4.76, 24.02], [-2.13, 2.96, 23.65], [-1.64, 5.33, 22.8], [-0.25, 3.5, 22.46], [-4.06, 5.5, 21.93], [-2.42, 3.59, 21.16], [-2.1, 5.73, 20.59], [-9.05, 3.01, 20.3], [-4.24, 5.74, 19.41], [-1.34, 2.45, 18.44], [-1.15, 4.67, 18.85], [-2.71, 0.69, 31.34], [-6.53, 2.75, 30.97], [-5.15, 0.91, 30.58], [-4.61, 3.22, 29.77], [-3.29, 1.45, 29.34], [-7.04, 3.42, 28.71], [-5.52, 1.38, 28.09], [-4.78, 3.48, 27.5], [-3.13, 1.2, 27.11], [-6.63, 2.95, 26.27], [-4.99, 0.66, 25.89], [-4.24, 2.77, 25.29], [-2.72, 0.72, 24.62], [-6.5, 2.71, 24.02], [-5.13, 0.92, 23.64], [-4.65, 3.25, 22.76], [-3.26, 1.47, 22.35], [-6.96, 3.4, 21.78], [-5.3, 1.45, 21.04], [-4.71, 3.68, 20.48], [-2.9, 1.58, 20.0], [-5.8, 3.82, 18.41], [-4.74, 1.78, 18.69], [-3.29, 3.66, 18.48]], "largest_force_eV_per_A": 0.021}, "notes_on_the_results": {"warnings": ["The joined cell has rearranged, moving an atom of Ni in Ni₂Si by 1.6 Å, and another search could end elsewhere."]}, "run_times": ["structure search with the learned potential PET-MAD and D3 (144 atoms): 620 s on 16 vCPUs (AMD EPYC).", "r²SCAN+rVV10 relaxation of a slab in our DFT code, 7 runs (72 to 144 atoms): 69 to 341 s each on 16 vCPUs (AMD EPYC, Intel Xeon).", "r²SCAN+rVV10 single point of a slab in our DFT code, 7 runs (72 to 144 atoms): 48 to 372 s each on 16 vCPUs (AMD EPYC, Intel Xeon)."]}